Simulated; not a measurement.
{"formula": "GaN", "space_group": "F-43m", "property": "point defect", "of": {"defect": "interstitial Ga"}, "method": {"name": "r²SCAN supercell at one k-point, searched from several starting structures in PBEsol, corrected for its size, and set against HSE06's band edges", "program": "VASP 6.6.1, with our DFT code for the band edges and the permittivity, and pydefect 0.10.1 for the correction", "known_error": "This sort of defect wasn't checked systematically, but donors' levels deeper than 0.1 eV were 0.4 eV from measured ones on average, and anion vacancies' 0.6 eV; formation energies were 0.5 eV off for Schottky and Frenkel pairs, nearly all in halides, and a like calculation of neutral oxygen vacancies was 0.8 eV off."}, "notes": ["N₂ is taken as no richer than at 1000 K and 1 bar, and all else is at 0 K.", "The remaining notes are on the crystal's structure and ground state.", "The gap in r²SCAN is typically 20 to 30% too narrow, by our tests."], "caution": "Some of these results are doubtful; see the notes after them.", "structure": {"cell": {"a": 4.498}, "sites": [["Ga", "4a", 0, 0, 0], ["N", "4c", 0.25, 0.25, 0.25]], "relaxed_in": "r²SCAN", "starting_structure": "a calculated one from the Open Quantum Materials Database"}, "values": {"host_band_gap_eV": 3.0, "stable_charges": [3, 2], "further_charges_may_be_stable": true, "transition_levels": [{"charges": "+3/+2", "above_valence_band_eV": null, "below_conduction_band_eV": null}], "formation_energy_with_fermi_level_at_valence_band_top_eV": {"+3": 0.95, "+2": null}, "formation_energy_with_fermi_level_in_mid_gap_eV": 5.45, "growth_for_these_energies": {"favours_the_defect": "most", "chemical_potentials_from_elements_at_0_K_eV": {"Ga": 0.0}, "in_equilibrium_with": ["elemental Ga"]}, "opposite_growth": {"chemical_potentials_from_elements_at_0_K_eV": {"Ga": -0.26}, "in_equilibrium_with": ["N₂ gas at 1000 K and 1 bar"], "adds_to_formation_energy_eV": 0.26}}, "ground_state": {"method": "r²SCAN", "program": "our DFT code", "energy_above_hull_meV_per_atom": 7, "magnetic_order": "none"}, "repeats": [{"of": "the study of a defect", "report": ["Where the record gives no value, any figure that this repeat has for it isn't a value either.", "With r²SCAN, our DFT code recomputed the charge states that are stable or nearly so, on VASP's structures, with its own PAW files and elemental energies. The conditions of growth, the permittivity and HSE06's shift of the band edges weren't recomputed. Our DFT code's orbitals weren't examined, so VASP's runs decide which states count, and which of them move with a band edge. VASP's values are in brackets. Counting from the valence-band top, it has (+3/+2) not settled (not settled); (+2/+1) not settled (not settled); (+1/0) not settled (not settled). The defect's formation energy in mid-gap is 5.32 eV (5.45 eV), and its cost there from its element is 5.32 eV (5.45 eV).", "The repeat doesn't remove any doubt that the notes give."], "run_times": {"this_calculation": ["Our DFT code, r²SCAN single point, 4 runs (1 k-point): from 11 s (55 atoms, charged cell) to 20 s (55 atoms, spin-polarised) on 4 vCPUs (AMD EPYC), summing to 56 s.", "pydefect, finite-size charge corrections, 2 runs: 3 s each on 4 vCPUs (Intel Xeon).", "Our DFT code, r²SCAN single point with band energies (2 atoms, 9×9×9 k-mesh, bands at 26 k-points): 4 s on 4 vCPUs (AMD EPYC).", "Together these used 4.4 vCPU-minutes."]}}], "notes_on_the_results": {"notes": ["Charges from +3 to −1 were calculated, in a supercell of 54 atoms whose images lie 9.5 Å apart. There, at one mean-value k-point, away from Γ, VASP relaxed 14 defect structures with PBEsol, and then, with r²SCAN, the best at each charge that the defect held. A relaxation stops, often at its first step in the second functional, once it is predicted to gain under 4 meV more in the first or 8 meV in the second, and that gain is counted. One that runs out of steps may have up to 50 meV left. The size correction (after Kumagai and Oba) uses a static permittivity of 9.9.", "Aligned by the mean electrostatic potential, HSE06's valence-band top lies 0.56 eV below r²SCAN's, and its conduction-band bottom 0.29 eV above r²SCAN's, whose gap is 2.15 eV with the supercell's settings. Unless it is said below, a deep level stays put while those edges move, so its depth changes by that edge's shift.", "The level (+3/+2) isn't settled: at a charge of +2, the search for a trapped electron found only one that has at most a quarter of its orbital on any one atom, and whose depth this method can't give. Such a carrier can still be a small polaron that one atom shares with its neighbours. By r²SCAN or r²SCAN+rVV10, with the self-interaction taken out, most that we examined had over two thirds of their orbital on seven atoms. It isn't known whether the defect can turn negative.", "At a charge of +3, it has 4 N at 1.91 Å.", "At a charge of +1 it or the atoms near it can rearrange, but the best such structure that was found misses being stable by 0.25 eV where it comes nearest: it has 3 N at 1.95 to 2.01 Å and 3 Ga at 2.20 to 2.23 Å.", "These further numbers aren't settled. A state at a charge of +2 isn't counted, since a carrier might trap itself more deeply. If it is counted, then by r²SCAN's own states, at +3, +2, +1, 0 and −1, the metastable (+2/+1) lies 0.05 eV below the conduction-band bottom, (+3/+1) lies 0.03 eV below the conduction-band bottom, the metastable (+3/+2) lies 0.02 eV below the conduction-band bottom and (+1/0) lies 0.01 eV below the conduction-band bottom. A carrier in a wide orbital is counted from its band edge there, and moves with it from r²SCAN to HSE06. The energy of an electron in a wide orbital depends on the cell. At its one k-point, the perfect crystal's lowest empty level lies 1.35 eV above the conduction-band bottom. At a charge of +2 the search for a trapped electron found one that is bound by 0.52 eV, but only 17% of it lies on its leading atom. The distortion that traps the electron costs 1.04 eV, so that its light would peak at 1.45 eV.", "Whether a charge more negative than +2 is stable isn't known, since that turns on an energy that this method can't give.", "These numbers aren't settled, and are only for information. With the Fermi level at the valence-band top, the formation energy came out at 3.73 eV or less at a charge of +2, 6.64 eV or less at +1, 9.61 eV or less at 0 and 13.26 eV at −1. A bound isn't a run's energy, but that of the next charge with a weakly bound carrier added.", "The size correction reaches 2.8 eV, so the energy at a charge of +3 is less sure. Only the nearest neighbours are listed, so longer bonds may be left out. HSE06 often makes so wide a gap too narrow, by a few tenths of an eV or, in the widest, by over 2 eV, so levels may lie further from one edge or both than is given, and one just inside the true gap may be missed. The edges' error also passes into the formation energies of charged states, and of those with a shallow or localised carrier.", "The remaining notes are on the crystal's structure and ground state.", "The crystal lies 7 meV per atom above another structure of this formula, one from the Materials Project in space group P6_3mc."]}, "run_times": {"this_property": ["Our DFT code, r²SCAN single point (2 atoms, 7×7×7 k-mesh): 3 s on 4 vCPUs (Intel Xeon 6975P-C).", "Our DFT code, HSE06 single point (2 atoms, 7×7×7 k-mesh): 2 s on 16 vCPUs (AMD EPYC).", "Our DFT code, r²SCAN single point with band energies (2 atoms, 9×9×9 k-mesh, bands at 4 k-points): 5 s on 4 vCPUs (AMD EPYC).", "Our DFT code, r²SCAN DFPT Γ-point phonons, permittivity and Born charges with their ground state (2 atoms, 9×9×9 k-mesh, 9×9×9 k-mesh for the density and further k-points of its own for the field's response): 14 s on 4 vCPUs (Intel Xeon Platinum 8124M).", "pydefect, finite-size charge corrections, 20 runs: 2 to 3 s each on 4 vCPUs (AMD EPYC), summing to 42 s.", "Its runs, timed or not, include those on the perfect crystal, and any on an element, but not those behind its hull of competing phases."]}}